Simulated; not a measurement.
{"formula": "LaMnRuSi2", "space_group": "I-4m2", "property": "orbital make-up of the electronic states", "method": {"name": "r²SCAN, with Löwdin's projections of the states", "program": "our DFT code", "known_error": "In our tests on 61 crystals, our DFT code and VASP agreed within 0.05 eV on a centre and 1 point on a share nine times in ten, but another choice of orbitals often changes a share by 10 to 60% of itself, and typically moves a centre by 0.1 eV, or by 0.3 for an early metal's d and 0.7 for a metal's p."}, "notes": ["Our DFT code projects the states on free atoms' orbitals, made orthogonal by Löwdin's method, and our own script averages over energy, so counts and shares are approximate.", "A shell's centre is the mean energy of the middle 80% of its filled states, over all its element's atoms, and its marks are the means around their 10% and 90% points. Its count includes its share of the bonds, so a formally empty shell has one too.", "Energies are from the Fermi level, and states are counted down to −12 eV, or −17 for La 5d and Si 3p. A shell may have gaps between its marks, so its centre is a mean and needn't be a level. Weight in a distant band can pull a mark far out, and the centre too.", "Densities of states are of both spins, and are converged to about 5%, except beside narrow peaks and in dips. Those at the Fermi level are averaged over about 0.1 eV, so beside a steep edge they take in its tail.", "The rest of the states lies in shells that aren't named, such as most elements' outer s, or in no orbital, as between the atoms. Most metals' empty p shells aren't projected on, so their neighbours' counts and shares take in part of that weight.", "The d shell of La is wide enough to take in part of the neighbours' states, so its weight in the filled states and at the Fermi level can be too high.", "The f shell of La is empty in the free atom, so its count is mixed in from other states, and its weight in the filled states and at the Fermi level depends much on the projection.", "The remaining notes are on the crystal's structure and ground state.", "r²SCAN can give a metal moments that are too large, or that the real one lacks, and can choose the wrong order."], "values": {"filled_shells": {"La 5d": {"electrons_per_atom": 2.3, "centre_eV": -2.69, "lower_mark_eV": -7.8, "upper_mark_eV": -0.4}, "La 4f": {"electrons_per_atom": 0.2, "centre_eV": -2.01, "lower_mark_eV": -5.3, "upper_mark_eV": -0.4}, "Mn 3d": {"electrons_per_atom": 5.7, "centre_eV": -2.84, "lower_mark_eV": -4.4, "upper_mark_eV": -1.1}, "Ru 4d": {"electrons_per_atom": 7.5, "centre_eV": -2.51, "lower_mark_eV": -4.8, "upper_mark_eV": -0.9}, "Si 3p": {"electrons_per_atom": 2.9, "centre_eV": -3.17, "lower_mark_eV": -6.1, "upper_mark_eV": -1.0}}, "states_at_the_fermi_level_per_eV_per_atom": 0.29, "mean_states_per_eV_per_atom_in_ranges_from_the_fermi_level": {"−1.5 to 0 eV": 0.7, "−0.3 to 0 eV": 0.44, "0 to 0.3 eV": 0.27, "0 to 1.5 eV": 0.66}, "shares_at_the_fermi_level_percent": {"Ru 4d": 26, "La 5d": 25, "Si 3p": 18, "Mn 3d": 16, "La 4f": 3, "the rest": 12}, "states_at_the_fermi_level_per_eV_per_atom_of_its_element": {"La 5d": 0.37, "La 4f": 0.047, "Mn 3d": 0.23, "Ru 4d": 0.38, "Si 3p": 0.13}}, "structure": {"cell": {"a": 4.096, "c": 10.58}, "sites": [["La", "2a", 0, 0, 0], ["Mn", "2c", 0, 0.5, 0.25], ["Ru", "2d", 0, 0.5, 0.75], ["Si", "4e", 0, 0, 0.3732]], "relaxed_in": "r²SCAN", "starting_structure": "a calculated one from the Open Quantum Materials Database"}, "ground_state": {"method": "r²SCAN", "program": "our DFT code", "energy_above_hull_meV_per_atom": 14, "magnetic_order": "ferromagnetic"}, "notes_on_the_results": {"notes": ["Within 1.5 eV of the Fermi level the density of states, per eV and atom and averaged over about 0.1 eV, is highest (1.05) at −1.40 eV. Within 1.5 eV of the Fermi level it is lowest (0.26) at +0.15 eV."]}, "run_times": {"this_property": ["Our DFT code, r²SCAN single point with density of states (5 atoms, 9×9×9 k-mesh, 17×17×17 k-mesh for the density of states, spin-polarised): 28 s on 16 vCPUs (AMD EPYC)."]}}